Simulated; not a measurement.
{"fragment": "CH3NCH", "formula": "C2H4N", "face": "HfSi(210)", "about": "Part of a network of reactions for the thermal atomic layer deposition of HfSi on itself. The slab was cut from the crystal at rev-vdW-DF2's lattice (a = 6.878, b = 3.778, c = 5.234 Å), and is 6.0 Å thick, with its lowest 42% of atoms held and Si outermost. In rev-vdW-DF2 it had the lowest surface energy of 39 endings of 9 low-index faces that aren't polar, each in its smallest cell, at chemical potentials midway between those of the film's equilibria with its two neighbouring solids. In rev-vdW-DF2's tests of this slab with Cl, CO and an adatom, a finer k-mesh than the energies' moved an energy of adsorption by up to 0.004 eV (0.2%), a wider cell (where the site was the same) by 0.009 eV (0.5%), and more held layers by 0.07 eV (4.1%), where the percentages are of those energies' mean size.", "method": "Plane-wave PAW DFT. rev-vdW-DF2 made the structures and vibrations, from starts that learned potentials proposed, and r²SCAN+rVV10, optB88-vdW and RPBE are single points on those structures. optB88-vdW is close kin to rev-vdW-DF2, so their agreement shows little, and RPBE has no dispersion, so it binds large fragments too weakly. A star marks what is adsorbed. Each fragment is alone in its cell on a clean face, where a film that grows is crowded and rough. Energies are electronic, with no zero-point energy unless they say so. The slab is Hf24Si24, with its lowest 20 atoms held, in a cell of 1.07 nm² by 22.5 Å, with a dipole correction. Its k-mesh is 2×2 shifted for structures and 3×3 for energies, which are extrapolated from a Gaussian smearing of 0.2 eV. Each energy had a search for lower electronic states. rev-vdW-DF2's also tested for a magnet, and the other methods have spin only where it found one. Free molecules and solids were relaxed in rev-vdW-DF2 too, in cells and meshes of their own, and each method has one cutoff for them and the slab. Atoms count as bonded within 1.22 times the sum of their covalent radii plus 0.1 Å, and hollows of different stacking aren't told apart. Wavenumbers are with the slab held still, so by the reduced mass the stretch of a bond to one of its atoms is too low, by up to about half where that atom is much the lighter.", "search": "The learned potential PET-MAD relaxed 112 starts, which were made by docking it at random sites. It then tried 64 changes to the lowest. Another learned potential relaxed 144 more starts. DFT relaxed 5 of the proposed structures.", "known_errors": ["Against 9 binding energies of H, O and small molecules on Ru, Rh and Ir, derived from measurements, the mean absolute error was 0.33 eV (29% of the mean size) in rev-vdW-DF2, 0.49 (43%) in r²SCAN+rVV10, 0.33 (29%) in optB88-vdW and 0.29 (25%) in RPBE. In rev-vdW-DF2, all of them were too strong. RPBE's error is mostly that of NH₃ and two alkanes, which it binds too weakly or not at all. In rev-vdW-DF2, 7 differences between them of over 0.2 eV (0.61 on average) were 25% off, and 100% had the right sign. So rev-vdW-DF2 missed our pass mark (0.2 eV and 25%, with differences under 50% off and 85% right in sign). Trends between faces are barely tested. No measured case had a halogen, a precursor or a large ligand, or was on Mo or a compound.", "A random 75 early fragments were searched again, about three times as hard and from another seed. In rev-vdW-DF2 that found a state over 0.1 eV lower (3% of a mean formation energy) in 6 of them, by at most 0.8 eV. The larger ones among them had had about 50 to 65 starts on PET-MAD, where later ones have 112."], "formation_energy_eV": {"reaction": "2 CH4(g) + NH3(g) → CH3NCH* + 3.5 H2(g)", "rev-vdW-DF2": 1.73, "r²SCAN+rVV10": 2.07, "optB88-vdW": 1.68, "RPBE": 2.93, "range": "1.25 eV, 59% of their mean size (0.39 eV without RPBE)", "signs": "agree"}, "in_rev-vdW-DF2": {"bonded": "C to 1 Hf and 1 Si; N to 2 Hf", "bonds_to_the_slab_Å": {"C1–Si(s)": [1.85], "C1–Hf(s)": [2.36], "N3–Hf(s)": [2.21, 2.48]}, "own_bonds_Å": {"C1–H2": 1.1, "C1–N3": 1.39, "N3–C4": 1.47, "C4–H5": 1.1, "C4–H6": 1.1, "C4–H7": 1.1}, "bader_charge_e": -1.4, "bader_charges_e": {"C1": -0.57, "H2": 0.04, "N3": -1.2, "C4": 0.31, "H5": 0.0, "H6": 0.02, "H7": 0.0}, "work_function_eV": {"clean": 4.4, "with_it": 4.05}, "d_band_centre_of_the_bonded_atoms_when_clean_eV": 1.42, "largest_move_of_a_slab_atom_Å": 0.3, "wavenumbers_cm-1": "110 157 195 261 301 364 406 619 696 947 1073 1080 1205 1237 1386 1419 1424 2892 2960 2993 2993", "poses_and_their_eV_above_it_on_the_structures_mesh": [["C to 1 Hf and 1 Si; N to 2 Hf", 0.0], ["C to 2 Hf and 1 Si; N to 1 Hf", 0.12], ["C to 2 Hf; N to 1 Hf", 0.17], ["C to 2 Hf and 1 Si; N to 2 Hf", 0.31]], "structure_Å": "C1 0.00 0.00 1.33; H2 -0.25 0.33 2.34; N3 0.22 -1.35 1.10; C4 -0.11 -2.23 2.23; H5 -1.07 -1.93 2.70; H6 0.69 -2.16 2.98; H7 -0.20 -3.27 1.90; Hf(s) -1.59 -0.47 -0.35; Si(s) 0.62 1.15 0.02; Hf(s) 1.27 -1.82 -0.79"}, "run_times": ["a search for a fragment's poses with the learned potential PET-MAD (55 atoms): 252 s on 16 vCPUs (AMD EPYC).", "relaxations with a learned potential, and not DFT (55 atoms): 19 s on one shared H100.", "rev-vdW-DF2 relaxation of a slab, 6 runs (48 to 55 atoms): 64 to 407 s each on 16 vCPUs (AMD EPYC, Intel Xeon).", "rev-vdW-DF2 single point on a slab, with a search for lower electronic states, 3 runs (48 to 55 atoms): 25 to 271 s each on 16 vCPUs (AMD EPYC, Intel Xeon).", "r²SCAN+rVV10 single point on a slab, with a search for lower electronic states, 2 runs (48 to 55 atoms): 90 to 104 s each on 16 vCPUs (AMD EPYC).", "optB88-vdW single point on a slab, with a search for lower electronic states, 2 runs (48 to 55 atoms): 42 to 50 s each on 16 vCPUs (AMD EPYC).", "RPBE single point on a slab, with a search for lower electronic states, 2 runs (48 to 55 atoms): 24 to 60 s each on 16 vCPUs (AMD EPYC, Intel Xeon).", "rev-vdW-DF2 force constants of an adsorbate by finite differences in the DFT code, 2 runs (55 atoms): 260 to 380 s each on 16 vCPUs (AMD EPYC)."]}